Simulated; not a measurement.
{"formula": "GdPt2Sn", "space_group": "P6_3/mmc", "property": "orbital make-up of the electronic states", "method": {"name": "r²SCAN, with Löwdin's projections of the states", "program": "our DFT code", "known_error": "In our tests on 61 crystals, our DFT code and VASP agreed within 0.05 eV on a centre and 1 point on a share nine times in ten, but another choice of orbitals often changes a share by 10 to 60% of itself, and typically moves a centre by 0.1 eV, or by 0.3 for an early metal's d and 0.7 for a metal's p."}, "notes": ["Our DFT code projects the states on free atoms' orbitals, made orthogonal by Löwdin's method, and our own script averages over energy, so counts and shares are approximate.", "A shell's centre is the mean energy of the middle 80% of its filled states, over all its element's atoms, and its marks are the means around their 10% and 90% points. Its count includes its share of the bonds, so a formally empty shell has one too.", "r²SCAN puts Gd's filled 4f states about 3 eV too high, and its empty ones too low.", "Energies are from the Fermi level, and states are counted down to −12 eV, or −17 for Gd 5d, Sn 5s and Sn 5p. A shell may have gaps between its marks, so its centre is a mean and needn't be a level. Weight in a distant band can pull a mark far out, and the centre too.", "Densities of states are of both spins, and are converged to about 5%, except beside narrow peaks and in dips. Those at the Fermi level are averaged over about 0.1 eV, so beside a steep edge they take in its tail.", "The rest of the states lies in shells that aren't named, such as most elements' outer s, or in no orbital, as between the atoms. Most metals' empty p shells aren't projected on, so their neighbours' counts and shares take in part of that weight.", "The d shell of Gd is wide enough to take in part of the neighbours' states, so its weight in the filled states and at the Fermi level can be too high.", "These states are calculated without spin–orbit coupling, which would split Gd 4f, Pt 5d and Sn 5p.", "The remaining notes are on the crystal's structure and ground state.", "r²SCAN can choose the wrong magnetic order in a metal."], "caution": "The crystal's structure or ground state is in some doubt; see the notes after the results.", "values": {"filled_shells": {"Gd 5d": {"electrons_per_atom": 2.1, "centre_eV": -2.92, "lower_mark_eV": -6.7, "upper_mark_eV": -0.4}, "Gd 4f": {"electrons_per_atom": 7.1, "centre_eV": -5.03, "lower_mark_eV": -5.1, "upper_mark_eV": -4.8}, "Pt 5d": {"electrons_per_atom": 9.0, "centre_eV": -3.36, "lower_mark_eV": -5.1, "upper_mark_eV": -1.8}, "Sn 5s": {"electrons_per_atom": 1.4, "centre_eV": -8.15, "lower_mark_eV": -9.6, "upper_mark_eV": -2.1}, "Sn 5p": {"electrons_per_atom": 2.7, "centre_eV": -3.6, "lower_mark_eV": -6.2, "upper_mark_eV": -0.4}}, "states_at_the_fermi_level_per_eV_per_atom": 0.45, "mean_states_per_eV_per_atom_in_ranges_from_the_fermi_level": {"−1.5 to 0 eV": 0.48, "−0.3 to 0 eV": 0.51, "0 to 0.3 eV": 0.35, "0 to 1.5 eV": 0.44}, "shares_at_the_fermi_level_percent": {"Sn 5p": 30, "Gd 5d": 28, "Pt 5d": 22, "Sn 5s": 2, "Gd 4f": 2, "the rest": 17}, "states_at_the_fermi_level_per_eV_per_atom_of_its_element": {"Gd 5d": 0.5, "Gd 4f": 0.029, "Pt 5d": 0.19, "Sn 5s": 0.035, "Sn 5p": 0.54}}, "structure": {"cell": {"a": 4.545, "c": 9.158}, "sites": [["Gd", "2c", "1/3", "2/3", 0.25], ["Pt", "4f", "1/3", "2/3", 0.5878], ["Sn", "2a", 0, 0, 0]], "relaxed_in": "r²SCAN", "starting_structure": "a measured one from the Crystallography Open Database"}, "ground_state": {"method": "r²SCAN", "program": "our DFT code", "energy_above_hull_meV_per_atom": 0, "magnetic_order": "ferromagnetic", "kind_of_order_is_decided_in_this_method": false}, "notes_on_the_results": {"notes": ["Within 1.5 eV of the Fermi level the density of states, per eV and atom and averaged over about 0.1 eV, is highest (0.77) at +0.90 eV. It stays above half of that from +0.63 to +1.43 eV. Within 1.5 eV of the Fermi level it is lowest (0.22) at +0.45 eV.", "The remaining notes are on the crystal's structure and ground state.", "Learned potentials relaxed some other structures of this formula and put them higher, and DFT didn't calculate them, so one may still be lower.", "The magnetic order is undecided, since the lowest states are too close to rank with confidence."]}, "run_times": {"this_property": ["Our DFT code, r²SCAN single point with density of states, 2 runs (8 atoms, 2,023-point k-mesh for the density of states, spin-polarised): 35 s (324 k-points) and 50 s (1,176 k-points) on 16 vCPUs (AMD EPYC)."]}}